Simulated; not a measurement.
{"formula": "K2Ni3PdF12", "space_group": "R-3m", "property": "refractive index and optical absorption", "method": {"name": "r²SCAN+U by independent particles, moved to HSE06's gap, without excitons, local fields, phonons or spin–orbit coupling", "program": "dft", "known_error": "We have no test on magnets, and in our tests on 54 other crystals with direct gaps over 1.2 eV, it missed the refractive index measured below the gap by 3% on average."}, "notes": ["The onsets share the error of HSE06's gap. In our tests on 44 magnetic insulators of 3d metals, HSE06 missed the measured gap, mostly an edge of absorption, by 0.7 eV on average, and was usually too wide.", "Coordinates of k are in the reciprocal axes of the conventional cell.", "The remaining notes are on the crystal's structure and ground state.", "In our tests on five chlorides and bromides, the gap in r²SCAN with a U was up to 1.5 eV too narrow. We have tested no fluoride, whose gap may be several eV too narrow.", "r²SCAN+U can choose the wrong magnetic order, or give one to a crystal that really has none."], "caution": "Some of these results are doubtful; see the notes after them.", "structure": {"cell": {"a": 7.158, "c": 18.211}, "sites": [["K", "6c", 0, 0, 0.4032], ["Ni", "9d", 0.5, 0, 0.5], ["Pd", "3a", 0, 0, 0], ["F", "18h", 0.1305, 0.8695, 0.9429], ["F", "18h", 0.1357, 0.8643, 0.1923]], "relaxed_in": "r²SCAN+U (U = 2.4 eV on Ni)", "starting_structure": "a calculated one from the Alexandria database"}, "values": {"refractive_index_at_long_wavelengths": 1.68, "electronic_permittivity": 2.81, "refractive_index_at_589_nm": 1.87, "refractive_index_at_589_nm_by_polarisation": {"across c": 1.82, "along c": 1.97}, "birefringence_at_long_wavelengths": 0.087, "birefringence_at_589_nm": 0.193, "abbe_number": null, "onset_of_direct_absorption_at_1_per_μm_eV": 2.06, "onset_above_band_gap_eV": 0.07, "onset_of_direct_absorption_at_10_per_μm_eV": 3.15, "direct_absorption_at_589_nm_per_μm": 1.7, "efficiency_of_an_ideal_solar_cell_0.5_μm_thick_by_direct_absorption_percent": 19.9}, "ground_state": {"method": "r²SCAN+U", "program": "dft", "energy_above_hull_meV_per_atom": 75, "magnetic_order": "ferrimagnetic", "kind_of_order_is_decided_in_this_method": false}, "notes_on_the_results": {"notes": ["Every transition is moved up by 1.05 eV, which makes the least direct gap 2.01 eV, as in HSE06. That is also its band gap, to within 0.02 eV.", "The transition across r²SCAN+U's least direct gap, at the zone-boundary point k = (0, 0, 1.5), is weak: its Kane energy 2|p|²/m is 0.02 eV, as a mean over polarisations (0.00 across c and 0.06 along c). The first transition at that point whose mean Kane energy is 1 eV or more lies 1.62 eV higher.", "Some polarisation reaches 1 per μm at 2.05 eV, and at 2.28 eV all of them do, a spread of 0.24 eV. By axis, it is first reached at 2.07 eV across c and 2.05 eV along c.", "Up to 9 eV, the mean ε₂, smoothed by 0.1 eV, has 5 peaks, of which the lowest in energy and the most prominent are 3.0 at 3.5 eV, 1.2 at 5.1 eV, 1.4 at 6.3 eV and 2.1 at 7.3 eV.", "Light of 589 nm lies above the direct gap, so the index there is the real part of a complex one, which we haven't tested and which can change fast with the wavelength. The mean index doesn't rise from 656 nm to 486, where it is 1.80 and 1.79, so it has no Abbe number.", "Sunlight (AM1.5G) offers 14.7 mA/cm² above the band gap of 1.99 eV, of which a film 500 nm thick on a mirror, with no reflection at its front, absorbs 12.8. With only the radiative loss of a perfect absorber with that gap, a film's efficiency would be 19.9%. That is as uncertain as the absorption near the edge.", "The shift exceeds the gap that it corrects, so the strength of the absorption near the edge is uncertain. Where that absorption is strong, the index is uncertain too, even at long wavelengths. In a magnet one shift for all transitions is crude, and those within an ion's own shell, which colour many such crystals, are missing.", "The order of its spins splits polarisations that the given structure makes alike, so the spread of the onsets is unsure, and the birefringence may owe something to that order.", "The remaining notes are on the crystal's structure and ground state.", "The magnetic order is undecided, since the lowest states are too close to rank with confidence."]}, "run_times": {"this_property": ["HSE06 single point with band energies (18 atoms, 3×3×3 k-mesh, bands at 5 k-points, spin-polarised): 82 s on 16 vCPUs (Intel Xeon).", "r²SCAN+U single point with independent-particle optics (18 atoms, 162 k-points, 81-point k-mesh for the optics, 165 bands, k·p interpolation between the k-points, spin-polarised): 95 s on 16 vCPUs (Intel Xeon).", "r²SCAN+U single point with independent-particle optics (18 atoms, 162 k-points, 1 k-point for the optics, 44 empty bands, spin-polarised): 66 s on 16 vCPUs (Intel Xeon).", "Together these used 65 vCPU-minutes."]}}